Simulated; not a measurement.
{"formula": "LaGdCl3", "space_group": "C2/m", "property": "relaxed structure and formation energy", "method": {"name": "r²SCAN+rVV10", "program": "dft"}, "notes": ["A learned potential took the relaxation's first steps, and DFT finished it. No distortion of lower symmetry was looked for, except any that an order of spins or orbitals brings, so the crystal may be unstable against one.", "The hull is built from a list of measured and predicted phases of these elements, in the same method. Most of those were relaxed by a learned potential and then loosely by DFT, which in a few left the potential's cell as it was.", "A label such as Cl1 counts that element's sites, in the structure's order.", "The formation energy is relative to double hcp La, ferromagnetic hcp Gd and Cl₂ molecules.", "Our list of phases has no other structure of this formula, so none was compared.", "Its gap is called direct or indirect in the zone of the magnetic cell, which is twice as large as the crystal's primitive cell and folds its bands.", "r²SCAN+rVV10 can choose the wrong magnetic order, or give one to a crystal that really has none."], "caution": "Some of these results are doubtful; see the notes after them.", "values": {"formation_energy_eV_per_atom": -2.219, "energy_above_hull_meV_per_atom": 78, "cohesive_energy_eV_per_atom": 4.71, "band_gap_eV": 0.42, "gap_is_direct": false, "least_direct_gap_eV": 0.49, "density_g_per_cm3": 4.71, "volume_Å3_per_atom": 28.37, "magnetic_order": "antiferromagnetic", "kind_of_order_is_decided_in_this_method": true, "net_moment_μB_per_formula_unit": 0.0, "dimensions_of_bonding": 3, "is_polar": false, "nearest_neighbours_Å": {"Gd–Cl": 2.74, "La–Cl": 2.9}, "neighbours": {"La": "5 Cl (2 at 2.90, 2 at 2.94 and 1 at 3.09 Å), 3 La (1 at 3.50 and 2 at 4.03 Å) and 4 Gd (2 at 3.87 and 2 at 3.95 Å)", "Gd": "5 Cl at 2.74 to 2.85 Å and 4 La (2 at 3.87 and 2 at 3.95 Å)", "Cl1": "3 Gd (1 at 2.80 and 2 at 2.85 Å)", "Cl2": "1 Gd at 2.75 Å and 3 La (2 at 2.94 and 1 at 3.09 Å)", "Cl3": "1 Gd at 2.74 Å and 2 La at 2.90 Å"}, "lowest_mixture_of_other_formulas": [{"formula": "LaCl3", "space_group": "P6_3/m", "share_of_atoms": 0.8, "formation_energy_eV_per_atom": -2.871, "structure_is_from": "the Materials Project"}, {"formula": "Gd", "share_of_atoms": 0.2}], "energy_above_that_mixture_meV_per_atom": 78}, "structure": {"cell": {"a": 15.417, "b": 4.029, "c": 10.214, "beta": 116.55}, "sites": [["La", "4i", 0.0907, 0, 0.4413], ["Gd", "4i", 0.3594, 0, 0.1988], ["Cl", "4i", 0.1602, 0, 0.0102], ["Cl", "4i", 0.2677, 0, 0.3756], ["Cl", "4i", 0.4585, 0, 0.7847]], "relaxed_in": "r²SCAN+rVV10", "before_relaxation": {"source": "a calculated one from the Open Quantum Materials Database", "space_group": "C2/m", "cell": {"a": 15.707, "b": 4.023, "c": 10.427, "beta": 117.96}, "sites": [["La", "4i", 0.092, 0, 0.4447], ["Gd", "4i", 0.3586, 0, 0.2019], ["Cl", "4i", 0.161, 0, 0.0057], ["Cl", "4i", 0.2668, 0, 0.3712], ["Cl", "4i", 0.4621, 0, 0.7788]]}}, "notes_on_the_results": {"notes": ["Through its 5 Cl, La shares edges with 4 La, and corners with 5 Gd. Through its 5 Cl, Gd shares edges with 2 Gd, and corners with 5 La and 2 Gd (Gd–Cl–Gd 90°).", "In r²SCAN+rVV10, a gap as narrow as this crystal's is often half the real one, or less."], "on_the_method": {"known_error": "On compounds with a large volume per atom in our tests, it missed measured formation enthalpies by 0.06 eV per atom and volumes by 1.7% on average. Its competing phases and elements may have used any of our builds. Put on one zero, their energies agreed within 0.13 meV per atom in nine of ten, but about one magnetic run in fifty ended in another state."}}, "run_times": {"relaxation_and_ground_state": ["The learned potential PET-OMat, first guess at the structure, which DFT may not use (10 atoms): 15 s on 4 vCPUs (AMD EPYC).", "r²SCAN+rVV10 single point, 4 runs (10 atoms, spin-polarised): from 18 s to 40 s (both of those: 48 k-points, light settings) on 4 vCPUs (Intel Xeon), summing to 1.8 min.", "r²SCAN+rVV10 single point, 15 runs (spin-polarised): from 7 s (20 atoms, 24 k-points, light settings) to 36 s (20 atoms, 80 k-points) on 16 vCPUs, summing to 4.2 min.", "r²SCAN+rVV10 relaxation, 2 runs (spin-polarised): 55 s (10 atoms, 81 k-points, 8 steps) and 61 s (20 atoms, 45 k-points, 5 steps) on 16 vCPUs (Intel Xeon).", "r²SCAN+rVV10 single point with band energies, 3 runs (20 atoms, 80 k-points, spin-polarised): from 68 s (bands at 15 k-points) to 2.7 min (bands at 180 k-points) on 16 vCPUs (Intel Xeon), summing to 5.1 min.", "Together these used 3.1 vCPU-hours."]}}